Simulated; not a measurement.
{"formula": "CuAlTe2", "space_group": "I-42d", "property": "relaxed structure and ground state", "method": {"name": "BEEF-vdW", "program": "VASP 6.6.1", "in_general": "The crystal is relaxed with density functional theory in VASP, a plane-wave PAW code, using BEEF-vdW, a nonlocal van der Waals functional that was trained on molecules, solids and surfaces, with spin. DFT starts from a learned potential's guess (PET-MAD or PET-OMat) where that lies near the starting structure, and from the starting structure too where the guess goes far. A few collinear magnetic orders are tried wherever a moment survives, and the relaxation keeps the starting symmetry unless such an order lowers it. All this is at 0 K, for perfectly ordered crystals, without zero-point energy, spin–orbit coupling or a Hubbard U. VASP gives the energies, forces and stresses, and our own optimiser moves the atoms and the cell, with the stress corrected for the finite cutoff.", "caveats": ["Spin–orbit coupling, which is left out, may narrow this gap. In our tests on 257 tellurides, pooled over methods from PBE and r²SCAN to hybrids and G₀W₀, it took 0.2 eV off the gap in the median, and up to 0.6."]}, "values": {"volume_Å3_per_atom": 28.71, "density_g_per_cm3": 5.0, "formation_energy_eV_per_atom": -0.338, "band_gap_eV": 1.04, "least_direct_gap_eV": 1.04, "magnetic_order": "none"}, "structure": {"cell": {"a": 6.149, "c": 12.148}, "sites": [["Cu", "4a", 0, 0, 0], ["Al", "4b", 0, 0, 0.5], ["Te", "8d", 0.2452, 0.25, 0.125]], "relaxed_in": "BEEF-vdW", "starting_structure": "a calculated one from the Materials Project", "before_relaxation": {"space_group": "I-42d", "cell": {"a": 6.035, "c": 12.012}, "sites": [["Cu", "4a", 0, 0, 0], ["Al", "4b", 0, 0, 0.5], ["Te", "8d", 0.2416, 0.25, 0.125]]}}, "measured": ["Measured at an unlisted temperature: a = 5.976 Å and c = 11.804 Å (Hahn et al., Zeitschrift für anorganische und allgemeine Chemie 271, 153, 1953; COD 1542203). The relaxed volume is 9.0% larger. Only the cell is compared, since that entry's coordinates are uncertain."], "notes_on_the_results": {"notes": ["Relaxed CuAlTe₂: space group I-42d, 8 atoms in the primitive cell, 28.71 Å³ per atom, 5.00 g/cm³", "Neighbours: Cu has 4 Te at 2.63 Å [CuTe₄ tetrahedron]. Al has 4 Te at 2.67 Å [AlTe₄ tetrahedron]. Te has 2 Cu at 2.63 Å and 2 Al at 2.67 Å.", "Formation energy: −0.338 eV per atom, from fcc Cu (space group Fm-3m), fcc Al (space group Fm-3m) and trigonal Te (space group P3_121).", "Magnetism: no moments survive from a start with parallel spins.", "Band gap (BEEF-vdW): 1.04 eV, direct, at Γ. Spin–orbit coupling, which is left out, may narrow this gap. In our tests on 257 tellurides, pooled over methods from PBE and r²SCAN to hybrids and G₀W₀, it took 0.2 eV off the gap in the median, and up to 0.6."]}, "run_times": {"this_calculation": ["VASP, BEEF-vdW single point, 2 runs (8 atoms): 38 s (5×5×5 k-mesh) and 43 s (3×3×3 k-mesh, spin-polarised, light settings) on 16 vCPUs (AMD EPYC).", "The learned potential PET-OMat, finite-difference Hessian to precondition DFT's relaxation (8 atoms): 11 s on 4 vCPUs (Intel Xeon).", "VASP, BEEF-vdW relaxation (8 atoms, 3×3×3 k-mesh, 3 steps): 89 s on 16 vCPUs (AMD EPYC).", "VASP, BEEF-vdW single point with band energies (8 atoms, 36 k-points, bands at 62 k-points): 62 s on 16 vCPUs (AMD EPYC).", "Together these used 63 vCPU-minutes."]}}